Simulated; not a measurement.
{"formula": "Sr2Y4Cu2Fe2O13", "space_group": "C2/c", "property": "band gap", "method": {"name": "HSE06, without phonons or spin–orbit coupling", "program": "dft", "known_error": "In our tests on 44 magnetic insulators of 3d metals, HSE06 missed the measured gap, mostly an edge of absorption, by 0.7 eV on average, and was usually too wide."}, "notes": ["Excitations within a partly filled d shell can absorb light far below this gap.", "Coordinates of k are in the reciprocal axes of the conventional cell.", "The remaining notes are on the crystal's structure and ground state.", "r²SCAN binds monovalent Cu in oxides too weakly against divalent Cu and the metal, by about 0.1 eV for each Cu atom in our test against measurement. So it makes Cu₂O unstable against CuO and Cu, though the real one is stable.", "r²SCAN+U can choose the wrong magnetic order, or give one to a crystal that really has none."], "values": {"band_gap_eV": 2.93, "gap_type": "indirect", "valence_top_at": "Γ", "conduction_bottom_at": "zone-boundary point k = (0.5, 0.5, 0)", "least_direct_gap_eV": 3.01, "least_direct_gap_at": "zone-boundary point k = (0.5, 0.5, 0)", "sizes_of_the_largest_moments_within_atomic_spheres_μB": {"Fe": 3.75, "Cu": 0.69, "O": 0.21}}, "structure": {"cell": {"a": 22.835, "b": 5.41, "c": 10.708, "beta": 117.42}, "sites": [["Sr", "8f", 0.2497, 0.0427, 0.3659], ["Y", "8f", 0.0658, 0.0388, 0.1765], ["Y", "8f", 0.066, 0.455, 0.4538], ["Cu", "8f", 0.1462, 0.0337, 0.0129], ["Fe", "8f", 0.1558, 0.4675, 0.7891], ["O", "4e", 0, 0.2479, 0.25], ["O", "8f", 0.0002, 0.2506, 0.5278], ["O", "8f", 0.1049, 0.2587, 0.8512], ["O", "8f", 0.1406, 0.2953, 0.1382], ["O", "8f", 0.1435, 0.2087, 0.6464], ["O", "8f", 0.1443, 0.2468, 0.393], ["O", "8f", 0.2466, 0.4456, 0.8877]], "relaxed_in": "r²SCAN+U (U = 2.5 eV on Fe)", "starting_structure": "a calculated one from the Materials Project"}, "ground_state": {"method": "r²SCAN+U", "program": "dft", "energy_above_hull_meV_per_atom": 6, "band_gap_eV": 1.06, "magnetic_order": "antiferromagnetic"}, "run_times": {"this_property": ["HSE06 single point with band energies (46 atoms, 15 k-points, bands at 6 k-points, spin-polarised): 3.4 min on 32 vCPUs (Intel Xeon)."]}}